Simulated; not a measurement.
{"formula": "AgScO2", "space_group": "R-3m", "property": "point defect", "of": {"defect": "Ag on Sc's site"}, "method": {"name": "HSE06 supercell at one k-point, with the atoms held where r²SCAN left them after a search in PBEsol, and corrected for its size", "program": "VASP 6.6.1, with our DFT code for the band gap and the permittivities, and pydefect 0.10.1 for the correction", "known_error": "This sort of defect wasn't checked systematically, but donors' levels deeper than 0.1 eV were 0.3 eV from measured ones on average, and anion vacancies' 0.5 eV."}, "notes": ["Charges from +2 to −4 were calculated, in a supercell of 64 atoms whose images lie 9.7 Å apart. There, at one mean-value k-point, away from Γ, VASP relaxed 28 defect structures with PBEsol, and then, with r²SCAN, the best at each charge that the defect held. A relaxation stops, often at its first step in the second functional, once it is predicted to gain under 4 meV more in the first or 8 meV in the second, and that gain is counted. One that runs out of steps may have up to 50 meV left. The size correction (after Kumagai and Oba) uses a static permittivity of 8.4 to 14.1 by axis.", "VASP then ran HSE06 on five of the defect's structures and on the perfect cell, with the atoms held. Those are the states that were stable in r²SCAN or might become so, with any other spin that lay lowest in PBEsol but that neither of the two could hold, and the hybrid hasn't tested any other charge. The valence-band top is the perfect cell's highest level, moved by r²SCAN's step from its k-point to the true top, and the gap of 3.5 eV is HSE06's by our DFT code.", "Where Ag has a partly filled d or f shell, its levels are less sure, since its structures and spins come from semilocal functionals, and a hybrid too can misplace such a shell.", "Each charge's spin was chosen at a k-point that splits degenerate levels, and in PBEsol unless another came close there, so a higher one may be the true one. Only the nearest neighbours are listed, so longer bonds may be left out.", "The remaining notes are on the crystal's structure and ground state.", "r²SCAN puts Cu's and Ag's filled d levels too high, so such a compound's gap is typically 0.8 to 1.5 eV too narrow, and can close."], "caution": "Some of these results are doubtful; see the notes after them.", "values": {"host_band_gap_eV": 3.51, "stable_charges": [1, 0, -1, -2], "transition_levels": [{"charges": "+1/0", "above_valence_band_eV": 0.18, "below_conduction_band_eV": 3.34}, {"charges": "0/-1", "above_valence_band_eV": 1.05, "below_conduction_band_eV": 2.46}, {"charges": "-1/-2", "above_valence_band_eV": 1.85, "below_conduction_band_eV": 1.67}]}, "structure": {"cell": {"a": 3.204, "c": 18.604}, "sites": [["Ag", "3a", 0, 0, 0], ["Sc", "3b", 0, 0, 0.5], ["O", "6c", 0, 0, 0.1116]], "relaxed_in": "r²SCAN", "starting_structure": "a calculated one from the Materials Project"}, "ground_state": {"method": "r²SCAN", "program": "our DFT code", "energy_above_hull_meV_per_atom": 0, "magnetic_order": "none"}, "notes_on_the_results": {"notes": ["As the Fermi level rises through the gap, the defect's charge goes from +1 to 0, then −1, then −2. (+1/0) lies 0.18 eV above the valence-band top and 3.34 eV below the conduction-band bottom. (0/−1) lies 1.05 eV above the valence-band top and 2.46 eV below the conduction-band bottom. (−1/−2) lies 1.85 eV above the valence-band top and 1.67 eV below the conduction-band bottom.", "Counting from the valence-band top, the study from r²SCAN's energies, in the same gap, has (+2/+1) at 0.30 eV; (+1/0) at 0.61 eV; (0/−1) at 1.32 eV; (−1/−2) at 1.94 eV.", "At a charge of −2, it has 3 O at 2.24 Å, where Sc had 6 O at 2.11 Å (of which 3 O are now 2.84 to 2.86 Å away), and lies 0.9 Å off the site. At a charge of −1, with one unpaired electron and 44% of the atoms' spin on one Ag, it has 6 O at 2.22 to 2.47 Å, where Sc had 6 O at 2.11 Å. At a charge of 0, with two unpaired electrons and 34% of the atoms' spin on one Ag, it has 6 O at 2.22 Å, where Sc had 6 O at 2.11 Å. At a charge of +1, with one unpaired electron and 69% of the atoms' spin on one Ag and two O, it has 6 O at 2.09 to 2.27 Å, where Sc had 6 O at 2.11 Å.", "In r²SCAN another spin lay about as low at a charge of 0. The hybrid may not have been run with that spin, so such a charge may be more stable than it seems here.", "HSE06 often makes so wide a gap too narrow, by a few tenths of an eV or, in the widest, by over 2 eV, so levels may lie further from one edge or both than is given, and one just inside the true gap may be missed."]}, "run_times": {"this_property": ["Our DFT code, r²SCAN single point (4 atoms, 196 k-points): 5 s on 4 vCPUs (AMD EPYC).", "Our DFT code, HSE06 single point with band energies, 2 runs (4 atoms, 196 k-points): 13 s (bands at 1 k-point) and 21 s (bands at 2 k-points) on 16 vCPUs (AMD EPYC).", "Our DFT code, r²SCAN single point with band energies (4 atoms, 432 k-points, bands at 4 k-points): 6 s on 4 vCPUs (AMD EPYC).", "Our DFT code, r²SCAN DFPT Γ-point phonons, permittivity and Born charges with their ground state (4 atoms, 196 k-points, further k-points of its own for the field's response): 20 s on 4 vCPUs (AMD EPYC).", "pydefect, finite-size charge corrections, 31 runs: 2 to 5 s each on 4 vCPUs, summing to 1.7 min.", "Its runs, timed or not, include those on the perfect crystal, and the semilocal search for the defect's structures."]}}